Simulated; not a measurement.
{"film": "Ni2Si", "face": "δ-Ni₂Si(100)", "precursor": "Ni(dmap)2", "co_reactants": ["SiH3CH3"], "abbreviations": {"Hdmap": "1-dimethylamino-2-propanol, C5H13NO", "dmap": "1-dimethylamino-2-propoxide, C5H12NO"}, "about": "A calculated cycle of thermal atomic layer deposition (ALD), in growth on one face of the film itself, so it says nothing of nucleation on another material. Its values are calculated, and use a measurement only where they say so. The precursor and the process may never have been tried, and volatility wasn't calculated. * marks an adsorbed species, (g) a gas and (s) a solid. Formulas show which atoms are joined, and no multiple bonds.", "caveat": "In rev-vdW-DF2's tests of this slab with Cl, CO and an adatom, a finer k-mesh than the energies' moved an energy of adsorption by up to 0.007 eV (0.5%), a wider cell (where the site was the same) by 0.009 eV (0.7%), and more held layers by 0.07 eV (5.0%), where the percentages are of those energies' mean size. The film is taken to be this form of the crystal, though it may grow in another, or be amorphous.", "series": ["Thermal ALD on δ-Ni₂Si(100) with SiH3CH3, in which the metal's precursor changes", "Thermal ALD on δ-Ni₂Si(100) from Ni(dmap)2, in which the co-reactant changes", "Thermal ALD from Ni(dmap)2 and SiH3CH3, in which the film or its face changes"], "conditions": "Ni(dmap)2 at 10 Pa for 2 s, then SiH3CH3 at 100 Pa for 10 s, each followed by 5 s in vacuum.", "method": {"slab": "The slab was cut from the crystal at rev-vdW-DF2's lattice (a = 5.016, b = 3.715, c = 7.040 Å), and is 6.9 Å thick, with its lowest 44% of atoms held and Ni outermost. In rev-vdW-DF2 it had the lowest surface energy, by only 1 to 3%, of 57 endings of 9 low-index faces that aren't polar, each in its smallest cell, at chemical potentials midway between those of the film's equilibria with its two neighbouring solids.", "dft": "Plane-wave PAW DFT in our DFT code. Each adsorbed fragment and each step was calculated alone on a slab about 11 to 14 Å wide. Learned potentials proposed poses and paths, and rev-vdW-DF2 gave the structures and the adsorbates' harmonic vibrations. r²SCAN+rVV10, optB88-vdW and RPBE are single points on those. optB88-vdW is close kin to rev-vdW-DF2, so their agreement shows little. RPBE has no dispersion, and can leave a molecule unbound on those structures, which acts as a false barrier to its landing, so its kinetics means little for bulky precursors.", "network": "The steps were listed by rule: the loss of each ligand, the scissions of small fragments, chosen transfers of H and of ligands, and the ways to volatile products. A step outside that list may be faster. A metal complex or silane that any of our cycles doses is taken only in the pose in which it lands, even where a step makes it on the face. Some have a form that is lower by 0.2 to about 2 eV, so such a step can be far too slow. A larger ligand breaks down only by the one or two routes that a rough search with the learned potential PET-MAD found easiest, and takes H in one order. That choice matters: for one Ru precursor, adding other cycles' carbon fragments cut the growth 7 to 600 times, and the precursor's own deposition thousands of times.", "rates": "Harmonic transition-state theory, on the adsorbates' own modes less a saddle's lowest, with those under 50 cm⁻¹ raised to that, and ideal gases with their full entropy. There's no tunnelling, and equivalent paths count once. Diffusion and a molecule's landing in its adsorbed state are assumed to have no barrier. An atom joins or leaves a solid, with no barrier, as a bare adatom. On a flat face a lone one usually lies well above the solid, so the last ligand may leave more easily at a real step or island. A metal atom can also do so with one of the face's O, as at a kink, and in a further run with one halogen. Either can give etching, which may or may not be real. Where DFT's layers of a compound film's own elements, or of Al or Zn, gather into islands, atoms also pass straight between those and the solids, which can speed etching as well as growth, though a step's values are a lone adatom's. Other atoms first have to leave theirs.", "simulation": "Our own mean-field rate equations, with 15 sites a nm² and nothing fitted to measurements, ran from the clean face for up to 100 cycles. Residues can go on building up for thousands, so even a growth that isn't marked as still changing may later fall, or stop. By-products never return, one with a metal, Si or B but no C or H leaves no faster than its vapour pressure in that functional allows (where it isn't also a reactant, and the calculated solids and 100 Pa of O2 can make it up; RPBE's is often many powers of ten above the others', and can give false etching), and the face keeps its structure. In a cycle, residues stay on top and block the face, and a solid that their chemical potentials favour is only noted. The precursor was also run by itself, on the steps that all its cycles on this face share, and once more with its metal's carbides, nitrides, oxides and phosphides free to grow and one atomic layer of the film within reach. Any carbon of its own can also become graphite, with no barrier, in a third such run, and in no other. In those three its own O, and its N except on a nitride, are crowded as its other fragments are. No other solid has a surface of its own, so the model can miss the growth of an oxide that ends a real window. The cycles ended sooner only where they repeated exactly, or were very slow to integrate. Any others are marked as still changing if their deposit varied by over 5% plus 0.005 atoms a nm² in the last 30, unless they swing. A swing's mean can depend on the time steps. The metal and each calculated compound of the film's two elements can grow, with no barrier to nucleation or to mixing, though a bare metal atom reaches a compound only through its pure solid, and one atomic layer of the earlier film can react in each cycle, or in the whole of a reactant's run by itself. Many windows rest on that depth. Si or B that nothing takes up stays adsorbed, so its dose limits itself by assumption. Bare foreign adatoms that are under 1e-20 a site name no solid, unless the face also holds islands of them, or bare carbon chains.", "crowding": "A fragment's binding weakens as in DFT's layers of it, or of one with the same two or more atoms other than H, and steeply beyond the densest, which a small cell can make too sharp for a large ligand. Any other, and NH3, is raised by the layer's spreading pressure times its van der Waals footprint, and if it's volatile by at most its binding. Any attraction in DFT's layers is left out, unless single atoms gather into islands. A gas with a calculated vapour pressure counts as volatile above 1e-4 Pa, a sharp switch that can itself start or stop the growth. Only this cycle's own layers lend their curves, so another cycle on this face may crowd the same fragment differently. A molecule that may lie on top of the layer takes almost no room, so one that evaporates slowly can pile up past a layer. A metal complex's saddle is raised as its reactants are, and any other by the mean of its two sides. There are no hydrogen bonds between unlike species, so NH3 and H2O are hindered too much. In 5678 of our rev-vdW-DF2 calculations of a fragment or a saddle in a layer of another, made after this rule was chosen, the mean rise was 0.52 eV, and 0.80 eV by this rule, whose mean error was 0.50 eV (77% of the rises' mean size). 40% of those layers were of O, CO, Cl or F, and 75% on pure metals. A full layer can jam, since a step's products need their whole size in it, which can give a false lack of growth. Growth can be very sensitive to those sizes: making one residue 7% smaller cut one cycle's a hundredfold, and giving fragments that differ only in H their own sizes, in place of one, moved some onsets by over 200 K, in several functionals alike. The model also assumes that H crowds only H, that bare metal atoms crowd only each other, that a co-reactant's own O, N, halogen, Si, B, Al or Zn species crowd only each other (but for O beside a halide or oxide precursor), and that all the rest crowd each other. In DFT's layers those groups do crowd each other. The assumption stands in for a real layer's defects and for reactions on top of it, so the groups' amounts can add up to more than a real face holds. One further run has a single group. Where a layer was calculated in two cells, and its lone fragment binds more strongly in the wider one than in the narrower, that gain is left out, as is any smaller repulsion."}, "checks_against_measurements": ["This model missed our pass mark against published processes (70% of each outcome right, and temperatures within 50 K, better than guessing their median and 75% in order). So did an earlier version, whose cases guided its changes. It ran at its own doses, on flat faces, and is fitted to no case, but wasn't built blind to any. Growth counted, self-limited or not, at any temperature that the paper tried, unless one foreign solid stayed favoured. The figures are rev-vdW-DF2's. Its new cases are too few for a pass. Of 6 processes that grew the metal, it grew it in 3, but all of those are just old cases with one more dose. In 6 that grew an oxide or a nitride, it grew no metal, but nothing else either. For 7 precursors, its temperatures of decomposition were a mean 219 K from the published ones (42% of the absolute temperature; +162 K with its sign), or 120 K (23%; +40 K) if their carbon can become graphite, against 85 K for guessing their median. Many of the published ones are only upper bounds, and one is disputed. On the old cases, which are no test of the changes, it grew the metal in 19 of the 24 that did (RPBE in 4, and rev-vdW-DF2 in 2 if every adsorbate crowds every other), and wrongly in 3 of the 11 that didn't. It was off by 78 K (16%; +58 K) in 18 lowest reported temperatures of growth, against 47 K for guessing, and by 267 K (50%; +255 K) in 8 of decomposition, or 126 K (24%; +37 K) with graphite, against 86 K. Temperatures outside 50 to 650 °C count as those ends, and without graphite 9 of the 15 precursors didn't decompose below 650 °C. Most of the processes that grew the metal burn the ligands of Ru, Rh or Ir, and none confirms the model's growth from a chloride, or of a silicide or an aluminide.", "Against the tabulated enthalpies of 26 whole reactions of 12 precursors (halides, carbonyls and RuO₄), for each molecule of precursor, the mean absolute error was 1.57 eV (47% of the mean size) in rev-vdW-DF2, 1.59 (47%) in r²SCAN+rVV10, 1.94 (57%) in optB88-vdW and 1.76 (52%) in RPBE. Every one was too far uphill in every method, so the methods' spread doesn't show this error. VASP repeated three of them in all but RPBE, and was a further 0.05 to 0.36 eV uphill (2% to 13% of the error). In rev-vdW-DF2, 93 differences between them of over 0.3 eV (5.1 on average) were 15% off, and 95% had the right sign. So rev-vdW-DF2 missed our pass mark (0.5 eV and 15%). For 3 that burn two precursors' ligands, the mean absolute error was 5.53 eV (8.9% of the mean size) in rev-vdW-DF2, 4.46 (7.1%) in r²SCAN+rVV10, 5.67 (9.1%) in optB88-vdW and 4.88 (7.8%) in RPBE. So rev-vdW-DF2 missed our pass mark (the same).", "Against 15 barriers of small molecules on Ru, Rh, Ir and NiAl, derived from measurements (three are those of functionals that match molecular beams, one of them RPBE), the mean absolute error was 0.41 eV (46% of the mean size) in rev-vdW-DF2, 0.50 (55%) in r²SCAN+rVV10, 0.35 (39%) in optB88-vdW and 0.16 (18%) in RPBE. On average rev-vdW-DF2 put the 7 from the gas 0.56 eV (77%) too low, the 5 splittings on the surface 0.29 eV (31%) too low and the 3 recombinations 0.28 eV (22%) too high. In rev-vdW-DF2, 29 differences between them of over 0.2 eV (0.87 on average) were 58% off, and 86% had the right sign. So rev-vdW-DF2 missed our pass mark (0.2 eV and 25%, with differences under 50% off and 85% right in sign). RPBE met it. Trends between faces are barely tested. No measured case had a halogen, a precursor or a large ligand, or was on Mo or a silicide.", "Against 9 binding energies of H, O and small molecules on Ru, Rh and Ir, derived from measurements, the mean absolute error was 0.33 eV (29% of the mean size) in rev-vdW-DF2, 0.49 (43%) in r²SCAN+rVV10, 0.33 (29%) in optB88-vdW and 0.29 (25%) in RPBE. In rev-vdW-DF2, all of them were too strong. RPBE's error is mostly that of NH₃ and two alkanes, which it binds too weakly or not at all. In rev-vdW-DF2, 7 differences between them of over 0.2 eV (0.61 on average) were 25% off, and 100% had the right sign. So rev-vdW-DF2 missed our pass mark (0.2 eV and 25%, with differences under 50% off and 85% right in sign). Trends between faces are barely tested. No measured case had a halogen, a precursor or a large ligand, or was on Mo or a compound."], "this_network": {"fragments": 111, "steps": {"with a saddle": 163, "with no saddle on their lowest proposed path": 2, "with an estimated top": 1}, "layers": 21}, "how_steps_are_given": "Each functional's list is the reaction energy and the barrier (electronic, in eV), and log10 of the rate constant per second at 200, 300 and 400 °C. All are for the bare face, and count from reactants that lie apart, so crowding changes them. A rate is the constant times each reactant's coverage, and a landing's is for one site at its dose's pressure. The bonds and the prefactor are rev-vdW-DF2's, and the prefactor goes with the electronic barrier at 300 °C. The lists of fastest steps rank only scissions, chosen transfers and desorption, and not additions or most other reverse steps, which may be faster.", "cycle": {"simulation": "rev-vdW-DF2's at 400 °C", "outcome": "no growth of Ni2Si, with solid C favoured", "route": "A closed route for one unit of film, which doesn't run at any useful rate. It's pieced together from the commonest steps in any of that simulation's cycles, with a preference for taking up a co-reactant and for ordinary by-products.", "net": {"reaction": "2 Ni(dmap)2(g) + SiH3CH3(g) → Ni2Si(s) + 4 CH3N(CH3)CH2C(CH3)O(g) + 3 H2(g) + CH4(g)", "electronic energy, and free energy at 200, 300 and 400 °C with each gas at 1 bar, in eV": {"rev-vdW-DF2": [-0.02, -4.93, -5.82, -6.71], "r²SCAN+rVV10": [0.74, -4.18, -5.06, -5.95], "optB88-vdW": [0.42, -4.49, -5.38, -6.27], "RPBE": [-1.54, -6.46, -7.35, -8.24]}, "agreement": "The functionals agree on the sign at 300 °C, where they differ by up to 2.29 eV, or 39% of its mean size.", "by_other_methods": {"about": "Enthalpy at 298 K, partly from measurement. The gases and the solid's free atoms are in each method, in Gaussians, with rev-vdW-DF2's vibrations. The atoms condense by their elements' measured enthalpies of sublimation (CRC Handbook, 2000), and a compound forms from its elements in rev-vdW-DF2. It has no spin–orbit coupling, whose lowering of a heavy atom would put deposition further downhill. No rate or simulation uses it. Against the tabulated enthalpies of 12 reductions of gaseous halides and oxides by H₂, the mean absolute error was 0.46 eV (20% of the mean size) in ωB97M-V, 0.55 (23%) in ωB97M(2) and 0.35 (15%) in CCSD(T). So ωB97M-V missed our pass mark (0.5 eV and 15%). On the 26 reactions by which the slabs' methods were checked, the mean absolute error was 0.72 eV (21% of the mean size) in ωB97M-V, 0.85 (25%) in ωB97M(2) and 0.32 (9.4%) in CCSD(T). On the 3 that burn ligands, the mean absolute error was 1.68 eV (2.7% of the mean size) in ωB97M-V, 1.68 (2.7%) in ωB97M(2) and 0.32 (2.1%) in CCSD(T) (on the 1 that gave a value). No scored case had Rh or Ir. The double hybrid ωB97M(2) can break down on Ni and Co complexes: it gives 4.0 eV for Ni(CO)4 → Ni + 4 CO, over twice CCSD(T)'s 1.9. No scored case had Co.", "enthalpy_at_25_°C_eV": {"CCSD(T)": 0.81, "ωB97M-V": -0.64, "ωB97M(2)": 1.27}}}, "doses": [{"dose": "Ni(dmap)2", "sum": "2 Ni(dmap)2(g) + Si* → Ni2Si(s) + 4 CH3N(CH3)CH2C(CH3)O(g) + 2 H2(g)", "steps": [{"step": "Ni(dmap)2(g) → Ni(dmap)2*", "times": "2", "rev-vdW-DF2": [-2.64, 0.0, 3.7, 3.7, 3.6], "r²SCAN+rVV10": [-3.05, 0.0, 3.7, 3.7, 3.6], "optB88-vdW": [-2.81, 0.0, 3.7, 3.7, 3.6], "RPBE": [-0.37, 0.0, 1.3, 0.8, 0.5]}, {"step": "Ni(dmap)2* → Ni(dmap)* + dmap*", "times": "2", "note": "Its top is the highest of several saddles.", "rev-vdW-DF2": [-1.8, 0.43, 9.4, 10.1, 10.6], "r²SCAN+rVV10": [-1.67, 0.63, 7.2, 8.3, 9.1], "optB88-vdW": [-1.76, 0.52, 8.4, 9.3, 10.0], "RPBE": [-1.87, 0.52, 8.4, 9.3, 10.0], "bonds_at_the_saddle": "Ni–O 3.12 Å", "log10_prefactor": 13.9}, {"step": "Ni(dmap)* → Ni(CH3N(CH3)CH2C(CH3)O)* + H*", "times": "2", "rev-vdW-DF2": [0.35, 0.81, 6.6, 7.9, 8.8], "r²SCAN+rVV10": [0.28, 0.79, 6.8, 8.1, 8.9], "optB88-vdW": [0.5, 0.89, 5.8, 7.2, 8.2], "RPBE": [0.46, 0.84, 6.3, 7.6, 8.6], "bonds_at_the_saddle": "C–H 1.93 Å", "log10_prefactor": 15.0}, {"step": "Ni(CH3N(CH3)CH2C(CH3)O)* → Ni* + CH3N(CH3)CH2C(CH3)O*", "times": "2", "note": "Its lowest proposed path had no saddle. Any further barrier is the height of a pose on that path over the lowest one.", "rev-vdW-DF2": [0.07, 0.4, 8.3, 9.1, 9.6], "r²SCAN+rVV10": [0.12, 0.49, 7.3, 8.2, 8.9], "optB88-vdW": [0.05, 0.35, 8.8, 9.5, 9.9], "RPBE": [0.02, 0.27, 9.7, 10.2, 10.5], "log10_prefactor": 12.6}, {"step": "dmap* → CH3N(CH3)CH2C(CH3)O* + H*", "times": "2", "rev-vdW-DF2": [0.53, 1.1, 2.9, 4.7, 6.0], "r²SCAN+rVV10": [0.53, 1.14, 2.5, 4.4, 5.8], "optB88-vdW": [0.61, 1.17, 2.2, 4.1, 5.5], "RPBE": [0.43, 1.19, 2.0, 4.0, 5.4], "bonds_at_the_saddle": "C–H 1.65 Å", "log10_prefactor": 14.4}, {"step": "CH3N(CH3)CH2C(CH3)O* → CH3N(CH3)CH2C(CH3)O(g)", "times": "4", "rev-vdW-DF2": [2.02, 2.02, -0.7, 2.9, 5.3], "r²SCAN+rVV10": [2.35, 2.35, -4.2, 0.0, 2.9], "optB88-vdW": [2.06, 2.06, -1.1, 2.5, 5.0], "RPBE": [0.53, 0.53, 13.0, 13.1, 13.1], "log10_prefactor": 20.6}, {"step": "2 H* → H2*", "times": "2", "rev-vdW-DF2": [-0.04, 0.4, 9.3, 10.1, 10.7], "r²SCAN+rVV10": [-0.05, 0.37, 9.7, 10.4, 10.9], "optB88-vdW": [-0.09, 0.4, 9.4, 10.2, 10.7], "RPBE": [-0.01, 0.47, 8.7, 9.6, 10.2], "bonds_at_the_saddle": "H–H 1.59 Å", "log10_prefactor": 13.7}, {"step": "H2* → H2(g)", "times": "2", "rev-vdW-DF2": [0.58, 0.58, 9.0, 9.9, 10.6], "r²SCAN+rVV10": [0.73, 0.73, 7.4, 8.6, 9.5], "optB88-vdW": [0.52, 0.52, 9.7, 10.5, 11.1], "RPBE": [0.37, 0.37, 11.2, 11.7, 12.1], "log10_prefactor": 15.0}, {"step": "Ni* → Ni(s)", "times": "2", "reaction_energy_eV": {"rev-vdW-DF2": -0.06, "r²SCAN+rVV10": -0.2, "optB88-vdW": -0.02, "RPBE": 0.08}}, {"step": "2 Ni(s) + Si* → Ni2Si(s)", "reaction_energy_eV": {"rev-vdW-DF2": -1.16, "r²SCAN+rVV10": -1.23, "optB88-vdW": -1.06, "RPBE": -1.04}}]}, {"dose": "SiH3CH3", "sum": "SiH3CH3(g) → H2(g) + CH4(g) + Si*", "steps": [{"step": "SiH3CH3(g) → SiH3CH3*", "rev-vdW-DF2": [-1.8, 0.0, 5.1, 5.0, 5.0], "r²SCAN+rVV10": [-2.1, 0.0, 5.1, 5.0, 5.0], "optB88-vdW": [-1.67, 0.0, 5.1, 5.0, 5.0], "RPBE": [-1.05, 0.0, 5.1, 5.0, 5.0]}, {"step": "SiH3CH3* → SiH2CH3* + H*", "rev-vdW-DF2": [-0.46, 0.19, 11.5, 11.9, 12.1], "r²SCAN+rVV10": [-0.55, 0.22, 11.2, 11.6, 11.8], "optB88-vdW": [-0.32, 0.21, 11.3, 11.6, 11.9], "RPBE": [-0.39, 0.17, 11.7, 12.0, 12.2], "bonds_at_the_saddle": "Si–H 2.19 Å", "log10_prefactor": 13.5}, {"step": "SiH2CH3* → SiHCH3* + H*", "rev-vdW-DF2": [0.37, 0.37, 9.8, 10.5, 11.0], "r²SCAN+rVV10": [0.42, 0.42, 9.3, 10.1, 10.6], "optB88-vdW": [0.39, 0.39, 9.5, 10.3, 10.7], "RPBE": [0.34, 0.34, 10.1, 10.7, 11.1], "bonds_at_the_saddle": "Si–H 2.38 Å", "log10_prefactor": 13.7}, {"step": "SiHCH3* → SiCH3* + H*", "rev-vdW-DF2": [0.05, 0.3, 10.7, 11.2, 11.6], "r²SCAN+rVV10": [0.06, 0.33, 10.3, 10.9, 11.3], "optB88-vdW": [0.08, 0.33, 10.4, 10.9, 11.3], "RPBE": [-0.04, 0.27, 11.0, 11.5, 11.8], "bonds_at_the_saddle": "Si–H 2.33 Å", "log10_prefactor": 13.8}, {"step": "SiCH3* → CH3* + Si*", "rev-vdW-DF2": [0.39, 0.92, 3.4, 5.0, 6.2], "r²SCAN+rVV10": [0.52, 1.13, 1.1, 3.2, 4.6], "optB88-vdW": [0.4, 0.92, 3.4, 5.1, 6.2], "RPBE": [0.49, 0.94, 3.1, 4.9, 6.0], "bonds_at_the_saddle": "C–Si 2.45 Å", "log10_prefactor": 13.1}, {"step": "CH3* + H* → CH4*", "rev-vdW-DF2": [-0.26, 0.57, 8.0, 9.1, 9.9], "r²SCAN+rVV10": [-0.22, 0.65, 7.1, 8.4, 9.3], "optB88-vdW": [-0.35, 0.56, 8.1, 9.2, 9.9], "RPBE": [-0.47, 0.45, 9.3, 10.2, 10.8], "bonds_at_the_saddle": "C–H 1.71 Å", "log10_prefactor": 14.1}, {"step": "CH4* → CH4(g)", "rev-vdW-DF2": [0.25, 0.25, 11.2, 11.5, 11.7], "r²SCAN+rVV10": [0.36, 0.36, 10.1, 10.6, 10.9], "optB88-vdW": [0.26, 0.26, 11.2, 11.5, 11.7], "RPBE": [-0.08, 0.0, 13.0, 13.1, 13.1], "log10_prefactor": 13.8}, {"step": "2 H* → H2*", "values": "as above"}, {"step": "H2* → H2(g)", "values": "as above"}]}]}, "competing_reactions": {"fastest_steps_of_each_reactant_and_ligand": {"Ni(dmap)2*": [{"step": "Ni(dmap)2* → Ni(dmap)* + dmap*", "values": "as above"}, {"step": "Ni(dmap)2* → Ni(CH3N(CH3)CH2C(CH3)O)(dmap)* + H*", "rev-vdW-DF2": [-0.62, 1.15, 2.6, 4.5, 5.8], "r²SCAN+rVV10": [-0.58, 1.13, 2.8, 4.6, 5.9], "optB88-vdW": [-0.43, 1.28, 1.3, 3.4, 4.8], "RPBE": [-0.24, 1.28, 1.3, 3.3, 4.8], "bonds_at_the_saddle": "C–H 1.63 Å", "log10_prefactor": 14.6}, {"step": "Ni(dmap)2* → Ni(CH3N(CH2)CH2CH(CH3)O)(dmap)* + H*", "rev-vdW-DF2": [-0.54, 1.11, 2.4, 4.2, 5.5], "r²SCAN+rVV10": [-0.54, 1.2, 1.4, 3.4, 4.8], "optB88-vdW": [-0.28, 1.19, 1.6, 3.5, 4.9], "RPBE": [0.04, 1.22, 1.2, 3.3, 4.7], "bonds_at_the_saddle": "C–H 1.58 Å", "log10_prefactor": 14.0}, {"step": "Ni(dmap)2* → Ni(dmap)2(g)", "rev-vdW-DF2": [2.64, 2.64, -8.8, -4.0, -0.7], "r²SCAN+rVV10": [3.05, 3.05, -13.1, -7.6, -3.7], "optB88-vdW": [2.81, 2.81, -10.5, -5.5, -1.9], "RPBE": [0.37, 0.37, 13.0, 13.1, 13.1], "log10_prefactor": 19.2}], "SiH3CH3*": [{"step": "SiH3CH3* → SiH2CH3* + H*", "values": "as above"}, {"step": "SiH3CH3* → SiH3* + CH3*", "rev-vdW-DF2": [-0.04, 0.93, 3.2, 4.8, 6.0], "r²SCAN+rVV10": [-0.16, 0.93, 3.1, 4.8, 6.0], "optB88-vdW": [0.1, 0.99, 2.5, 4.3, 5.5], "RPBE": [0.16, 1.12, 1.2, 3.2, 4.6], "bonds_at_the_saddle": "C–Si 3.36 Å", "log10_prefactor": 13.0}, {"step": "SiH3CH3* → SiH3CH3(g)", "rev-vdW-DF2": [1.8, 1.8, -2.4, 0.9, 3.1], "r²SCAN+rVV10": [2.1, 2.1, -5.6, -1.8, 0.9], "optB88-vdW": [1.67, 1.67, -1.0, 2.0, 4.1], "RPBE": [1.05, 1.05, 5.6, 7.5, 8.7], "log10_prefactor": 16.7}], "dmap*": [{"step": "dmap* → CH3N(CH2)CH2CH(CH3)O* + H*", "rev-vdW-DF2": [0.41, 1.04, 3.4, 5.1, 6.2], "r²SCAN+rVV10": [0.38, 1.0, 3.7, 5.3, 6.5], "optB88-vdW": [0.51, 1.12, 2.5, 4.3, 5.6], "RPBE": [0.53, 1.17, 1.9, 3.9, 5.2], "bonds_at_the_saddle": "C–H 1.73 Å", "log10_prefactor": 14.2}, {"step": "dmap* → CH3N(CH3)CH2C(CH3)O* + H*", "values": "as above"}]}, "the_precursor_alone": {"about": "One dose and purge of the precursor on the clean face at 400 °C, in rev-vdW-DF2's simulation.", "gases_given_off_less_taken_up_per_nm2": {"H2(g)": 21, "CH3N(CH3)CH2C(CH3)O(g)": 8.1, "Ni(dmap)2(g)": -6.2, "HCN(g)": 4.2, "CO(g)": 1.9, "CH4(g)": 0.66, "C2H2(g)": 0.27}, "left_on_each_nm2": {"CHCHC*": 4.5, "Ni*": 2.5, "O*": 2.2, "SiOCH(CH2N(CH3)2)(CH3)*": 0.23}, "one_of_its_routes": "Ni(dmap)2(g) → Ni* + 2 CH3N(CH3)CH2C(CH3)O(g) + H2(g)", "steps": [{"step": "Ni(dmap)2(g) → Ni(dmap)2*", "values": "as above"}, {"step": "Ni(dmap)2* → Ni(dmap)* + dmap*", "values": "as above"}, {"step": "Ni(dmap)* → Ni(CH3N(CH3)CH2C(CH3)O)* + H*", "values": "as above"}, {"step": "Ni(CH3N(CH3)CH2C(CH3)O)* → Ni* + CH3N(CH3)CH2C(CH3)O*", "values": "as above"}, {"step": "dmap* → CH3N(CH3)CH2C(CH3)O* + H*", "values": "as above"}, {"step": "CH3N(CH3)CH2C(CH3)O* → CH3N(CH3)CH2C(CH3)O(g)", "times": "2", "values": "as above"}, {"step": "2 H* → H2*", "values": "as above"}, {"step": "H2* → H2(g)", "values": "as above"}]}, "by_thermodynamics": {"about": "Each reactant's most favourable overall reaction by itself or with the film, whatever its rate, among the calculated solids and this network's gases, by rev-vdW-DF2's free energy at 300 °C.", "Ni(dmap)2": {"reaction": "179/14 Ni2Si(s) + Ni(dmap)2(g) → 6/7 Ni31Si12(s) + 1/2 Si3N4(s) + SiO2(s) + 4 C(s) + 6 CH4(g)", "electronic energy, and free energy at 200, 300 and 400 °C with each gas at 1 bar, in eV": {"rev-vdW-DF2": [-9.28, -13.01, -13.67, -14.32], "r²SCAN+rVV10": [-9.88, -13.6, -14.26, -14.91], "optB88-vdW": [-10.15, -13.87, -14.53, -15.18], "RPBE": [-9.22, -12.95, -13.61, -14.25]}, "agreement": "The functionals agree on the sign at 300 °C, where they differ by up to 0.92 eV, or 7% of its mean size."}, "SiH3CH3": {"reaction": "SiH3CH3(g) → SiC(s) + 3 H2(g)", "electronic energy, and free energy at 200, 300 and 400 °C with each gas at 1 bar, in eV": {"rev-vdW-DF2": [-0.01, -1.2, -1.38, -1.57], "r²SCAN+rVV10": [0.08, -1.11, -1.29, -1.48], "optB88-vdW": [0.03, -1.17, -1.35, -1.53], "RPBE": [0.6, -0.59, -0.77, -0.96]}, "agreement": "The functionals agree on the sign at 300 °C, where they differ by up to 0.61 eV, or 51% of its mean size."}}, "decomposition_in_the_gas": {"method": "Single points in Gaussian bases in our DFT code, on PBE0-D3(BJ) structures, for the single steps that a search with the learned potential OrbMol-v2 found likeliest. Saddles have transition-state theory's rates, and bonds that break without one a ceiling, from rejoining at every collision. The rates are for 10 Pa of the vapour in 100 Pa of N2, and are forward ones alone, so less is lost where the products rejoin. Surfaces, chains and routes of several steps aren't counted, and can be far faster. Against 5 measured rates of silanes' and aluminium alkyls' eliminations at high pressure, the rates were off by a mean factor of 18.1 in ωB97M-V, 19.8 in PBE0-D3(BJ) and 86.0 in r²SCAN-D4. As free-energy barriers, in ωB97M-V, 8 differences between them of over 0.2 eV (0.68 on average) were 29% off, and 100% had the right sign. So ωB97M-V missed our pass mark (tenfold, with differences under 50% off and 85% right in sign). No transition metal's rate was checked, nor the slowing at low pressure. These rates aren't in the simulation.", "Ni(dmap)2": {"fastest_at_400_°C": "Ni(dmap)2 → NiH(dmap) + CH3N(CH3)CH2C(CH3)O", "doubts": ["Some of these results are doubtful; see the notes after them."], "log10 of the calculated channels' forward rate per second at 200, 300 and 400 °C": {"ωB97M-V": [-4.7, -1.4, 0.9], "PBE0-D3(BJ)": [-3.3, -0.3, 1.9], "r²SCAN-D4": [-3.3, 0.2, 2.5], "ωB97M(2)": [-8.7, -3.2, 0.1], "CCSD(T)": [-6.8, -1.6, 0.8]}, "notes_on_the_results": {"doubts": ["The total lacks Ni(dmap)2 → Ni(dmap)(CH3) + CH3N(CH3)CH2CHO, which has no rate but may be faster.", "The fastest channel, Ni(dmap)2 → NiH(dmap) + CH3N(CH3)CH2C(CH3)O, needs a change of spin, so its real rate may be lower by many powers of ten.", "ωB97M-V's energy of Ni(dmap)2 → NiH(dmap) + CH3N(CH3)CH2C(CH3)O is 44 kJ/mol below CCSD(T)'s 293 (both electronic), so the main value is unsure.", "The energy of Ni(dmap)2 → NiH(dmap) + CH3N(CH3)CH2C(CH3)O by ωB97M(2) lies 49 kJ/mol outside the other functionals' 243 to 262 (all electronic). Either side may be wrong."]}}, "SiH3CH3": {"fastest_at_400_°C": "SiH3CH3 → SiHCH3 + H2", "doubts": ["This molecule is one of the check's. At 915 °C and high pressure, ωB97M-V's rate for single molecules is 1.8 times too slow."], "log10 of the calculated channels' forward rate per second at 200, 300 and 400 °C": {"ωB97M-V": [-14.1, -9.2, -5.7], "PBE0-D3(BJ)": [-12.9, -8.2, -4.9], "r²SCAN-D4": [-12.6, -7.9, -4.7], "ωB97M(2)": [-15.1, -10.0, -6.4], "CCSD(T)": [-14.6, -9.5, -6.0]}}}}, "simulated_growth": {"about": "Simulated every 25 °C. Growth is the metal's atoms a nm² in the last cycle, and counts from 0.15. It's unlimited, as in chemical vapour deposition, if it's over 30 or if a dose of the precursor by itself still deposits over a quarter as much after 200 to 1,900 s of it, on the shared steps, which lack any traps or routes that this cycle's add. That deposit may then still be changing, by tenfold or more. What one reactant deposits otherwise is named at about that share, and etching is a net loss of the metal. Such rates assume an endless supply of gas. Self-limited growth needn't be saturated, since the cycle may clear the residues that stop a reactant by itself. A window is where growth is self-limited, the metal's share of the deposit is within 9 at.% of the film's, the precursor doesn't go on depositing with its residues, and no foreign solid is named. One is named only if it's favoured at the end of every dose (in unlimited growth, of the precursor's), among the elements and the incomplete set of compounds, nearly all binary, that were calculated. The face also has to hold over one atom a nm² of each of its foreign elements, even if only in whole ligands, so a solid may be favoured within a window too. Of several, the one that gains most for each of its atoms is named, though another may be more stable. Where the cycles swing, and no solid passes that test in all of them, one that passes it in over half of them is named. All four functionals put every checked deposition from a halide, a carbonyl or RuO4 too far uphill, by about half of its enthalpy's mean size, so a lack of growth, or etching, may be false even where they agree.", "doubt": "Any metal from the precursor by itself grows at this compound face's rates, though it would soon cover the face, so such growth may be false. The precursor's carbon has no sink in the model's main runs, so any that stays shuts the face, and limits the growth by assumption. A lack of deposition by the precursor alone, or a window's upper end, is therefore no sign that it's stable. In the other limit, if its carbon can also become graphite with no barrier, which may be too easy, the precursor alone first goes on depositing at 425 °C in rev-vdW-DF2. Only bare C atoms and chains become graphite, so any other fragments can jam the face, and delay that by over 100 K. Near or below the simulated amounts of Si*, DFT's layers rebuild the face or react, so their saturation is unsure, and a real face may go on reacting.", "rev-vdW-DF2": {"°C": [100, 150, 200, 250, 300, 350, 400], "Ni in a cycle": [0, 0.0056, 0.0072, 0, 0, 0, 0.012], "Si in a cycle": [0, 0.011, 0.015, 0, 0, 0, 0.023], "Ni from the precursor alone, with no sink for its carbon": [0, 0, 0.026, 0, 0, 0], "Ni from the precursor alone, if its residues can form solids, and its carbon graphite, with no barrier": [0, 0, 0.027, 0, 0, 0, 0.051], "still_changing_in_the_last_cycle": "175, 225 to 250 and 400 °C", "where_the_layer_swings_from_cycle_to_cycle_so_that_the_last_ones'_mean_is_given": "425 to 475 °C", "C left in broken ligands by its first dose": [16, 15, 13, 12, 15, 15, 14], "at_400_°C_where_the_cycles_give_no_growth": {"left_on_each_nm2": {"Si*": 16, "CHCHC*": 4.9, "C2*": 0.76}, "most_limiting_step": "None was confirmed. Making C2H2* → C2H2(g) ten times faster both ways raises the growth a few cycles later from 4e-07 to 0.024, the most of 12 tried that pile up no residue, but that gain fades. Over the last 20 of 200 more cycles the mean growth is 0.049 with that haste, and 0.049 without. No other step was followed so long."}}, "r²SCAN+rVV10": {"outcomes": {"50 to 375 °C": "no growth of Ni2Si, with solid SiO2 favoured", "400 to 450 °C": "no growth of Ni2Si, with solid C favoured", "475 °C": "unlimited growth, off the film's composition, with solid C favoured", "500 °C": "unlimited growth, off the film's composition, with solid C favoured; the precursor by itself deposits more if its residues can form Ni3C (which is unstable to its elements at 300 °C, and so stands for an impure film)", "525 to 550 °C": "unlimited growth, off the film's composition, with solid C favoured", "575 to 650 °C": "unlimited growth, off the film's composition, with solid C favoured; the precursor by itself deposits more if its residues can form Ni3C (which is unstable to its elements at 300 °C, and so stands for an impure film)"}, "°C": [100, 150, 200, 250, 300, 350, 400], "Ni in a cycle": [0, 0, 0, 0, 0, 0, 0], "Si in a cycle": [0.0074, 0, 0, 0, 0, 0, 0], "Ni from the precursor alone, with no sink for its carbon": [0, 0, 0, 0, 0, 0, 0], "Ni from the precursor alone, if its residues can form solids, and its carbon graphite, with no barrier": [0, 0.015, 0.015, 0.012, 0.013, 0.014, 0.021], "still_changing_in_the_last_cycle": "375 °C", "where_the_layer_swings_from_cycle_to_cycle_so_that_the_last_ones'_mean_is_given": "450 to 475 °C", "C left in broken ligands by its first dose": [16, 14, 14, 13, 14, 14, 14], "at_400_°C_where_the_cycles_give_no_growth": {"left_on_each_nm2": {"Si*": 16, "CHCHC*": 5.4, "C2*": 0.1}, "most_limiting_step": "CHC* + H* → C2H2*, in the dose and purge of SiH3CH3. Its barrier on the bare face is 0.50 eV. Made ten times faster both ways, it raises the growth a few cycles later from 0.00022 to 0.021, the most of 19 tried that pile up no residue. Over the last 20 of 200 more cycles the mean growth is 0.0091 with that haste, and 0.0036 without."}}, "optB88-vdW": {"outcomes": {"50 to 150 °C": "no growth of Ni2Si, with solid SiO2 favoured", "175 °C": "no growth of Ni2Si, with solid C favoured", "200 to 225 °C": "no growth of Ni2Si, with solid SiO2 favoured", "250 to 425 °C": "no growth of Ni2Si, with solid C favoured", "450 to 650 °C": "unlimited growth, off the film's composition, with solid C favoured"}, "°C": [100, 150, 200, 250, 300, 350, 400], "Ni in a cycle": [0, 0.013, 0.0086, 0.0095, 0, 0, 0.011], "Si in a cycle": [0, 0.026, 0.017, 0.019, 0, 0, 0.021], "Ni from the precursor alone, with no sink for its carbon": [0, 0, 0.027, 0, 0, 0, 0.058], "Ni from the precursor alone, if its residues can form solids, and its carbon graphite, with no barrier": [0, 0, 0.029, 0, 0, 0, 0.048], "still_changing_in_the_last_cycle": "50, 125, 175 to 275 and 400 °C", "earlier_cycles_that_did_grow_where_the_last_doesn't,_if_ten_or_more": {"50 °C": 16, "200 °C": 10}, "where_the_layer_swings_from_cycle_to_cycle_so_that_the_last_ones'_mean_is_given": "450 to 500 °C", "C left in broken ligands by its first dose": [15, 16, 14, 11, 14, 15, 15], "at_400_°C_where_the_cycles_give_no_growth": {"left_on_each_nm2": {"Si*": 16, "CHCHC*": 4.5, "C2*": 1.4}, "most_limiting_step": "CHC* + H* → C2H2*, in the dose and purge of SiH3CH3. Its barrier on the bare face is 0.58 eV. Made ten times faster both ways, it raises the growth a few cycles later from 0.02 to 2.6, the most of 33 tried that pile up no residue. Over the last 20 of 200 more cycles the mean growth is 2.6 with that haste, and 0.028 without."}}, "RPBE": {"outcomes": {"50 to 75 °C": "no growth of Ni2Si", "100 to 650 °C": "no growth of Ni2Si, with solid C favoured"}, "°C": [100, 150, 200, 250, 300, 350, 400], "Ni in a cycle": [0, 0, 0, 0, 0, 0, 0], "Si in a cycle": [0.0069, 0, 0, 0, 0, 0, 0], "Ni from the precursor alone, with no sink for its carbon": [0, 0, 0, 0, 0.0057, 0, 0], "Ni from the precursor alone, if its residues can form solids, and its carbon graphite, with no barrier": [0, 0, 0, 0, 0, 0.0092, 0], "C left in broken ligands by its first dose": [0.0094, 0.024, 0.034, 0.042, 0.054, 0.065, 0.071], "at_400_°C_where_the_cycles_give_no_growth": {"left_on_each_nm2": {"Si*": 15, "C2*": 3.3}, "most_limiting_step": "Ni(dmap)2* → Ni(dmap)* + dmap*, in the dose and purge of Ni(dmap)2. Its barrier on the bare face is 0.52 eV. Made ten times faster both ways, it raises the growth a few cycles later from 9.7e-05 to 0.00096, the most of 19 tried that pile up no residue. Over the last 20 of 200 more cycles the mean growth is 0.00097 with that haste, and 9.7e-05 without."}}, "rev-vdW-DF2, if every adsorbate crowds every other": {"50 to 100 °C": "no growth of Ni2Si", "125 to 200 °C": "no growth of Ni2Si, with solid SiO2 favoured", "225 to 400 °C": "no growth of Ni2Si", "425 °C": "no growth of Ni2Si; the precursor by itself deposits more if its residues can form Ni3C (which is unstable to its elements at 300 °C, and so stands for an impure film)", "450 °C": "no growth of Ni2Si, with solid C favoured", "475 °C": "no growth of Ni2Si; the precursor by itself deposits more if its residues can form Ni3C (which is unstable to its elements at 300 °C, and so stands for an impure film)", "500 to 525 °C": "no growth of Ni2Si", "550 to 600 °C": "no growth of Ni2Si; the precursor by itself deposits more if its residues can form Ni3C (which is unstable to its elements at 300 °C, and so stands for an impure film)", "625 to 650 °C": "no growth of Ni2Si"}}, "one_simulated_cycle": {"about": "Cycle 100 of rev-vdW-DF2's simulation at 400 °C, on each nm². Only the largest amounts are given.", "doses": [{"dose": "Ni(dmap)2", "gases_given_off_less_taken_up": {"CH3N(CH3)CH2C(CH3)O(g)": 0.023, "H2(g)": 0.014, "Ni(dmap)2(g)": -0.012}, "left_after_its_purge": {"Si*": 16, "CHCHC*": 4.9, "C2*": 0.75}, "change_in_solids": {}}, {"dose": "SiH3CH3", "gases_given_off_less_taken_up": {"H2(g)": 0.014}, "left_after_its_purge": {"Si*": 16, "CHCHC*": 4.9, "C2*": 0.76}, "change_in_solids": {}}]}, "simulated_window_up_to_400_°C": {"rev-vdW-DF2": "none", "r²SCAN+rVV10": "none", "optB88-vdW": "none", "RPBE": "none", "agreement": "No functional has one.", "rev-vdW-DF2, if every adsorbate crowds every other": "none"}}